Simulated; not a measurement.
{"formula": "V2O5", "space_group": "Pmmn", "property": "point defect", "of": {"defect": "Nb on V's site"}, "method": {"name": "r²SCAN+rVV10 supercell at one k-point, searched from several starting structures in PBEsol, relaxed in VASP, given its energies by single points in our DFT code, corrected for its size, and set against HSE06's band edges, with VASP's changes of energy in a larger supercell of 224 atoms", "program": "VASP 6.6.1 for the supercells' structures, with our DFT code for their energies, our DFT code for the band edges and the permittivity, and pydefect 0.10.1 for the correction", "known_error": "Twenty-nine levels of Ti to Cu, nearly all in tetrahedral semiconductors, were 0.2 eV from measured ones on average, but both in gaps of over 3.5 eV were 0.8 too high; formation energies were 0.5 eV off for Schottky and Frenkel pairs, nearly all in halides, and a like calculation of neutral oxygen vacancies was 0.8 eV off; those tests had no larger supercell and no 4d or 5d guest. All those tests but the oxygen vacancies' had VASP's energies for the supercells, and not our DFT code's. The cells weren't relaxed again in our DFT code, which would usually change the energies only slightly. A capture's relaxation and emission peak are more sensitive to that."}, "notes": ["Charges from +4 to −2 were calculated, in a supercell of 112 atoms whose images lie 11.0 Å apart. There, at one mean-value k-point, away from Γ, VASP relaxed 36 defect structures with PBEsol, and then, with r²SCAN+rVV10, the best at each charge that the defect held. A relaxation stops, often at its first step in the second functional, once it is predicted to gain under 4 meV more in the first or 8 meV in the second, and that gain is counted. One that runs out of steps may have up to 50 meV left. The size correction (after Kumagai and Oba) uses a static permittivity of 5 to 27 by axis.", "Where Nb has a partly filled d or f shell, its levels are less sure, since r²SCAN misplaces such a shell.", "The remaining notes are on the crystal's structure and ground state.", "A real form can lie above another if it is made at high pressure or temperature. DFT can also misrank two forms, as r²SCAN puts rutile above anatase, and hcp Co above bcc.", "In our tests on thirteen oxides of pentavalent V, the gap in r²SCAN was from 13% narrower than the measured one to 30% wider, and more often wider."], "caution": "The crystal's structure or ground state is in some doubt; see the notes after the results.", "values": {"host_band_gap_eV": 3.26, "stable_charges": [3, 0], "further_charges_may_be_stable": true, "transition_levels": [{"charges": "+3/0", "above_valence_band_eV": 0.87, "below_conduction_band_eV": 2.39}], "formation_energy_with_fermi_level_at_valence_band_top_eV": {"+4": -1.46, "+3": -1.9, "+2": -1.03, "0": 0.71}, "formation_energy_with_fermi_level_in_mid_gap_eV": 0.71, "growth_for_these_energies": {"favours_the_defect": "most", "chemical_potentials_from_elements_at_0_K_eV": {"Nb": -7.69, "V": -5.98}, "in_equilibrium_with": ["solid V₃O₇ from the Materials Project", "solid NbVO₅ from the Materials Project"]}, "unpaired_electrons": {"+3": 1, "0": 0}, "capture_of_a_carrier": {"charge_before": 3, "captures": "electron", "zero_phonon_line_eV": 2.39, "relaxation_energy_eV": null, "mean_phonon_energy_meV": null, "huang_rhys_factor": null, "classical_barrier_to_nonradiative_capture_eV": null, "emission_peak_if_radiative_eV": null, "emission_width_at_300_K_eV": null}}, "structure": {"origin_choice": 2, "cell": {"a": 3.535, "b": 11.564, "c": 4.222}, "sites": [["V", "4e", 0.25, 0.1018, 0.1118], ["O", "2a", 0.25, 0.25, 1.0064], ["O", "4e", 0.25, 0.1032, 0.4852], ["O", "4e", 0.25, 0.5687, 0.9962]], "relaxed_in": "r²SCAN+rVV10", "starting_structure": "a calculated one from the Materials Project"}, "ground_state": {"method": "r²SCAN+rVV10", "program": "our DFT code", "energy_above_hull_meV_per_atom": 13, "magnetic_order": "none"}, "notes_on_the_results": {"notes": ["Aligned by the mean electrostatic potential, HSE06's valence-band top lies 0.66 eV below r²SCAN+rVV10's, and its conduction-band bottom 0.59 eV above r²SCAN+rVV10's, whose gap is 2.01 eV with the supercell's settings. Unless it is said below, a deep level stays put while those edges move, so its depth changes by that edge's shift.", "The formation energies and levels are from single points in our DFT code with r²SCAN+rVV10, at the same k-point, on the structures that VASP relaxed: the perfect cell's and the defect's at charges of +4, +3, +2 and 0, and also as the trapped hole distorts it. The elements' energies are our DFT code's too, as the chemical potentials are. The structures, the spins, the orbitals that decide which states count, the changes in the larger supercell and the relaxation that follows a capture are VASP's. So are r²SCAN's own gap and band edges above, and the energy by which the perfect crystal traps a carrier, which therefore compares only roughly with the energies here.", "With r²SCAN+rVV10, VASP also relaxed the states that are stable or nearly so in a larger supercell, of 224 atoms whose images lie 14.3 Å apart, and corrected them likewise. That changed their energies by +0.54 eV at +4, +0.05 eV at +3, −0.07 eV at +2, −0.02 eV at +1 with the hole trapped and −0.01 eV at 0. The results include those changes, while the structures, the relaxation that follows a capture and any other state's energy are the first cell's. Counting from the valence-band top, the first cell alone gave (+4/+3) at 0.05 eV; (+3/0) at 0.89 eV.", "The level (+3/0) takes more than one electron at once (negative U), and there the charge +2 lies 0.01 eV higher and +1 lies 0.28 eV higher with its hole self-trapped (and its self-interaction taken out).", "At a charge of 0, it has 4 O at 1.76 to 1.98 Å, where V had 4 O at 1.58 to 1.87 Å. At a charge of +3, with one unpaired electron and 91% of the atoms' spin on two O, it has 5 O at 1.84 to 2.11 Å, where V had 5 O at 1.58 to 2.03 Å (of which 1 O is now 2.26 Å away), and lies 1.0 Å off the site, and one O atom has moved 1.1 Å off its site, and two O have formed a bond of 1.35 Å.", "At a charge of +2 it or the atoms near it can rearrange, but the best such structure that was found misses being stable by 0.01 eV where it comes nearest: it has 6 O at 1.83 to 2.18 Å, where V had 5 O at 1.58 to 2.03 Å, and lies 0.8 Å off the site, and one O atom has moved 1.2 Å off its site, and two O have formed a bond of 1.47 Å.", "At a charge of +3 the defect can capture an electron from the conduction-band bottom, which frees 2.39 eV. The energy that the atoms then give to phonons is uncertain, since before they move the captured carrier may lie partly in a band, so it isn't given, and nor is what follows from it. Any error in HSE06's gap passes into these energies. This capture is at the level (+3/+2), 0.88 eV above the valence-band top and 2.39 eV below the conduction-band bottom. That isn't among the levels above, since the state at a charge of +2 misses being stable by 0.01 eV where it comes nearest. In that state, it has 6 O at 1.83 to 2.18 Å, where V had 5 O at 1.58 to 2.03 Å, and lies 0.8 Å off the site, and one O atom has moved 1.2 Å off its site, and two O have formed a bond of 1.47 Å. Transitions within Nb's own d or f shells weren't calculated.", "With the Fermi level at the valence-band top, the formation energy is 0.11 eV at a charge of +1. By these runs that charge is never stable.", "O₂ is taken as no richer than at 1000 K and 1 bar, and all else is at 0 K. With the Fermi level less than 0.63 eV above the valence-band top its energy is below zero, so it would form until it had pushed the Fermi level back.", "By this method, but for the move of the valence-band top to HSE06's, the last hole at a charge of +3 is bound hardly more deeply, if at all, than one that traps itself in the perfect crystal, which gains 0.38 eV with its self-interaction avoided. So it may belong or pass to the host, and that charge may not be stable. An electron that might trap itself beside it wasn't sought. Only the nearest neighbours are listed, so longer bonds may be left out. In such a compound of V, HSE06's gap may be too wide as well as too narrow, and the levels' depths err with it. The edges' error also passes into the formation energies of charged states, and of those with a shallow or localised carrier.", "The remaining notes are on the crystal's structure and ground state.", "The crystal's relaxation moved far from the starting structure.", "The crystal lies 13 meV per atom above another structure of this formula, one from our own calculations in space group P4/n."]}, "run_times": {"this_property": ["Our DFT code, r²SCAN single point, 2 runs (14 atoms): 8 s (48 k-points) and 14 s (224 k-points) on 4 vCPUs (AMD EPYC).", "Our DFT code, r²SCAN single point with band energies (14 atoms, 48 k-points, bands at 97 k-points): 6 s on 16 vCPUs (AMD EPYC).", "Our DFT code, r²SCAN single point with band energies, 3 runs (14 atoms): from 8 s (48 k-points, bands at 8 k-points) to 13 s (120 k-points, bands at 4 k-points) on 4 vCPUs (AMD EPYC), summing to 31 s.", "Our DFT code, HSE06 single point with band energies (14 atoms, 64 k-points, bands at 3 k-points): 50 s on 16 vCPUs (AMD EPYC).", "Our DFT code, r²SCAN DFPT Γ-point phonons, permittivity and Born charges with their ground state (14 atoms, 100 k-points, further k-points of its own for the field's response): 26 s on 16 vCPUs (AMD EPYC).", "pydefect, finite-size charge corrections, 50 runs: 2 to 19 s each on 4 vCPUs, summing to 3.7 min.", "Our DFT code, r²SCAN+rVV10 single point, 6 runs (112 atoms, 1 k-point): from 38 s to 4.2 min (spin-polarised, charged cell) on 4 vCPUs (Intel Xeon), summing to 13 min.", "Our DFT code, r²SCAN+rVV10 single point with band energies, 2 runs (14 atoms, 120 k-points): 16 s (bands at 4 k-points) and 17 s (bands at 18 k-points) on 4 vCPUs (Intel Xeon).", "Its runs, timed or not, include those on the perfect crystal, and any on an element, but not those behind its hull of competing phases."]}}